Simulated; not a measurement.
{"title": "Selective deposition: binding and first reactions of GaMe₃ [trimethylgallium] on bare Mo(110)", "notation": "A star marks what is bound to the surface. Me is methyl.", "series": [{"series": "Selective deposition: GaMe₃ [trimethylgallium] on each surface", "what_changes": "the surface"}, {"series": "Selective deposition: each precursor on bare Mo(110)", "what_changes": "the precursor"}], "method": {"slab": "The slab was cut from the bulk crystal, with 4 atomic layers. The lowest 2 are held at the bulk's places. For this record DFT relaxed all but the 32 held atoms of the slab's 64 (Mo₆₄), in a periodic cell of 10.89 by 10.89 Å at 109° (1.12 nm²) that is 27.5 Å high.", "dft": "Plane-wave PAW DFT, with a cutoff of 510 eV (around which the plane waves fade out), a 3×3 mesh of k-points centred on Γ, Gaussian smearing of 0.2 eV and a dipole correction. Each gas is one molecule in a box, at the same cutoff. Structures were converged on r²SCAN+rVV10's own forces, to 0.03 eV/Å unless a doubt says otherwise, by our optimiser, in which a learned potential only chooses the next point. Each energy is then a single point with a search for lower electronic states, magnetic ones included. The values in optB88-vdW, rev-vdW-DF2 and RPBE are such single points on r²SCAN+rVV10's structures, and not those methods' own minima or saddles. RPBE has no dispersion term, so can put a state that dispersion binds, as it does a large adsorbed molecule, far too high.", "search_for_poses": "Poses of the whole molecule were proposed by the learned potential PET-MAD-S 1.6.0 and another learned potential, from 240 starts and by brief heating. DFT relaxed 5 of the lowest. The bound state is the lowest that stayed whole, of those and of the reactions' own starts, and a lower one may exist.", "search_for_reactions": "The sorts of reaction were chosen by rule, from the molecule's groups and the face's sites. Each was searched with the potential PET-MAD (PET-MAD-S 1.6, learned from r²SCAN without spin), with D3(BJ) added, from many docked starts at a few sites of each kind and from the lowest poses, by climbing from half-made bonds and by driving them. DFT followed the likeliest paths of the likeliest sorts, going by their tops and by how firmly their products are held. A product is its own path's, and a lower one may lie at another site. A saddle has a negative curvature in DFT, and was followed down on both sides. No barrier was searched for between the gas, the bound state and a path's own start. A lower path, or another reaction altogether, may exist.", "warnings": "The optimiser's points go through the program's interface for dynamics, which can warn of a trajectory's energy whenever the search jumps to an unrelated structure. A real change of electronic state at a given structure shows against its single point, and is then listed as a doubt.", "states": "All of these are r²SCAN+rVV10's, unless a key names another method. An atom's number is its place in the cell, and a bonded neighbour is any atom within about 1.3 times the sum of the covalent radii, which at a saddle can be a mere contact. Energies count from the surface before the step, with any arriving gas far away. An imaginary wavenumber is from DFT's curvature along a direction that the optimiser's model gave, so its size is a lower limit. Where a molecule has no bound empty level, its LUMO is a state of its box. A d band's centre is taken from 10 eV below the Fermi level to 5 eV above. The dipole is the whole cell's, and is positive where its positive end is on top. Positions are those of the molecule and the atoms that hold it, with the vacuum along +z."}, "known_errors": ["This method's transition states missed our check against measurements: r²SCAN+rVV10 put 18 of 19, mostly of small molecules on silicon and metals, lower against the gas than experiments do, and was off by 0.38 eV on average (76% of their mean size, or 3.7 decades in a rate at 250 °C), and rev-vdW-DF2 by 0.30 eV (59%). A second check judged r²SCAN+rVV10's mean errors by pass marks that we fixed beforehand. Its measurements are mostly of small molecules, and its desorptions mostly of weakly bound ones, near 200 K. The 55 free-energy barriers to desorption from metals were 22% off, mostly too high, which passes, but is no better than guessing one value for all (rev-vdW-DF2 was 30% off, mostly too low, and misses). Without Au and Ag r²SCAN+rVV10's error is 32%, which would miss. The 31 on bare oxides and graphite were 18% off, which passes (rev-vdW-DF2 was 29% off, and misses). The 20 prefactors of desorption were 1.5 decades off, mostly too high, which only just passes, but is no better than guessing one value for all. The 16 free-energy barriers to a first reaction on metals were 26% off, mostly too low, which misses (rev-vdW-DF2 was 26% off, mostly too low, and misses). The 14 free-energy barriers to a layer's decomposition on metals were 51% off, mostly too high, which misses, and is no better than guessing one value for all (rev-vdW-DF2 was 50% off, and misses). The worst was four times too high, in a perfect layer that left its fragments no free site, and 3 more layers gave no value. The 10 chances that a precursor reacts at a collision were 4.2 decades off, too high in 8, which misses, and is no better than guessing one value for all (rev-vdW-DF2 was 4.0 decades off, too high in 8, and misses). About half of those references are our estimates from the dose that saturates a face, whereas the calculation is for its best site. The 12 chances that H₂ or CH₄ reacts at a collision with a metal were 1.6 decades off, too high in 12, which passes (rev-vdW-DF2 was 1.0 decades off, too high in 10, and passes). The 43 full layers' densities were 27% off, which misses. On metals the outcome was right for 42 of 43 molecules that react on heating, and 18 of 27 that leave whole, which misses. Another 5 of its slowest cases hadn't ended. No rate was checked for a precursor of Mo, Ru or Hf, on a native oxide, or for any precursor on a layer.", "In r²SCAN+rVV10, 39 bound states moved by 0.02 eV on average (1% of the binding), and by 0.2 eV at most. The tops of 34 fastest reactions moved by 0.11 eV (11% of the barrier): four were lower by 0.1 to 0.5 eV, and three were higher, the worst by 0.8 and 1.2 eV. Once a slower reaction's top fell by 0.5 eV, which made it the fastest. Both searches share their potentials and their rules for sites, so they can miss the same path.", "Outside the rates, energies are electronic ones, extrapolated to no smearing, with no zero-point, thermal or entropy terms and no spin–orbit coupling. They hold for this slab and coverage, and the slab's size wasn't varied for this case.", "The face is one ideal slab, without steps, defects or impurities other than any that its description names, and it carries one such molecule in each cell.", "These are calculated steps on ideal slabs, and no forecast of whether or where a film grows, even where the methods agree. A rule that we built on such steps called 22 of 50 published cases of selective deposition rightly (44%), where always saying “no selectivity” gets 25."], "doubts": ["Some of these results are doubtful; see the notes after them."], "binding": {"value": {"quantity": "adsorption energy, which is negative where it binds. With its sign turned it's the barrier to desorption, if none lies in the way of adsorption", "eV": {"r²SCAN+rVV10": -1.99, "optB88-vdW": -1.59, "rev-vdW-DF2": -1.65, "RPBE": -0.27}, "agreement": "The slab's 3 methods with dispersion agree on the sign, and span 0.40 eV, or 20% of r²SCAN+rVV10's value. RPBE, without dispersion, has the same sign as r²SCAN+rVV10."}, "relaxed_poses_above_the_lowest_in_r²SCAN+rVV10_eV": "0.00 (it reacted), 0.94 (it reacted), 1.81, 1.85, 1.86. These are the relaxations' own energies, before any search for a lower magnetic state.", "held_by": "3 bonds between its Ga and the face's Mo and 3 bonds between its C and the face's Mo", "shortest_distances_Å": {"its Ga to the face's Mo": 2.7, "its C to the face's Mo": 2.58}, "its_most_stretched_bond": "Ga–C, by 4%", "states": {"the surface alone": {"bonded_neighbours_Å": {"Mo49": "10 Mo at 2.65 to 3.15", "Mo53": "10 Mo at 2.65 to 3.14"}, "bader_charges_e": {"Mo49": -0.07, "Mo53": -0.07}, "work_function_eV": 4.74, "d_band_centres_from_the_fermi_level_eV": {"Mo49": -0.34, "Mo53": -0.34}, "dipole_e_Å": 0.08}, "the free molecule": {"bonded_neighbours_Å": {"Ga65": "C66 1.96, C70 1.96, C74 1.96"}, "bader_charges_e": {"Ga65": 1.31}, "homo_lumo_gap_eV": {"r²SCAN+rVV10": 5.43}}, "the bound molecule": {"bonded_neighbours_Å": {"Mo49": "C74 2.69, 10 Mo at 2.70 to 3.26, Ga65 2.72", "Mo53": "H71 2.15, C70 2.58, Ga65 2.70, 10 Mo at 2.71 to 3.18", "Ga65": "C66 2.01, C74 2.01, C70 2.03, Mo53 2.70, Mo49 2.72, Mo54 2.72"}, "bader_charges_e": {"Mo49": 0.11, "Mo53": 0.16, "Ga65": 0.88, "sum over the atoms from the gas": -0.54}, "work_function_eV": 4.08, "dipole_e_Å": 0.47}}, "vibrations": {"method": "r²SCAN+rVV10, harmonic, with imaginary wavenumbers written as negative", "moving_atoms": "C3H9Ga", "zero_point_energy_less_the_reactants_eV": -0.02, "wavenumbers_per_cm": [3118, 3117, 3115, 3037, 3037, 3035, 2679, 2677, 2586, 1436, 1429, 1426, 1355, 1348, 1328, 1253, 1241, 1239, 717, 705, 703, 663, 620, 609, 510, 501, 476, 262, 239, 229, 228, 185, 176, 150, 148, 125, 97, 86, 84]}, "positions_Å": "Mo49 3.59 5.09 12.67; Mo53 6.39 5.11 12.68; Mo54 5.47 7.75 12.67; Ga65 5.00 6.09 14.77; C66 5.24 8.00 15.34; H67 4.31 8.33 15.82; H68 5.50 8.82 14.62; H69 6.07 8.02 16.05; C70 6.61 4.95 15.25; H71 7.31 4.46 14.52; H72 6.24 4.11 15.84; H73 7.27 5.58 15.85; C74 3.28 5.23 15.34; H75 3.54 4.44 16.05; H76 2.66 5.99 15.81; H77 2.59 4.71 14.62"}, "reactions": [{"sort": "scission of its Ga–Me bond", "equation": "GaMe₃ → GaMe₂* + Me*", "reacting_bonds": {"where_the_path's_search_began": "over one Mo atom", "bonds_to_break": ["Ga65–C66"], "pairs_that_the_search_drew_together": ["Ga65–Mo56", "C66–Mo56"]}, "outcome": "No barrier was found along this path. DFT followed it downhill to the reacted state. It starts 0.30 eV below the reactants apart, with the gas's nearest atom 3.5 Å from one of the surface's.", "values": [{"quantity": "reaction energy with all the products on the surface, from the reactants apart", "eV": {"r²SCAN+rVV10": -2.89, "optB88-vdW": -2.48, "rev-vdW-DF2": -2.57, "RPBE": -1.2}, "agreement": "The slab's 3 methods with dispersion agree on the sign, and span 0.41 eV, or 14% of r²SCAN+rVV10's value. RPBE, without dispersion, has the same sign as r²SCAN+rVV10."}], "states": [{"state": "the path's start", "is": "no minimum, but the point from which DFT's free relaxation began, as the potential's search placed it", "energy_eV": -0.3, "lengths_Å": {"Ga65–C66": 1.96, "Ga65–Mo56": 5.09, "C66–Mo56": 4.68}}, {"state": "the path's end", "is": "a minimum", "energy_eV": -2.89, "lengths_Å": {"Ga65–C66": 4.71, "Ga65–Mo56": 4.22, "C66–Mo56": 2.29}, "bonded_neighbours_Å": {"Mo56": "C66 2.29, 10 Mo at 2.66 to 3.19", "Ga65": "C70 1.96, C74 2.16, Mo53 2.67, Mo58 2.72, Mo57 2.74, Mo54 3.13", "C66": "H67 1.11, H69 1.12, H68 1.12, Mo56 2.29, Mo55 2.43, Mo60 2.43"}, "bader_charges_e": {"Mo56": 0.2, "Ga65": 0.52, "C66": -0.56, "sum over the atoms from the gas": -0.86}, "work_function_eV": 4.21, "dipole_e_Å": 0.39, "other_bonds_since_the_reactants": "Mo53–Ga65, Mo54–Ga65, Mo55–C66, Mo57–Ga65, Mo57–C74, Mo57–H76, Mo58–Ga65 and Mo60–C66 formed"}], "positions_Å": {"the path's end": "Mo53 6.31 5.07 12.53; Mo54 5.46 7.72 12.65; Mo55 8.21 0.00 12.63; Mo56 7.22 2.57 12.62; Mo57 9.06 5.17 12.80; Mo58 8.20 7.76 12.55; Mo60 9.97 2.52 12.61; Ga65 7.37 6.27 14.66; C66 8.47 1.71 14.34; H67 7.69 2.27 14.89; H68 9.44 2.10 14.72; H69 8.41 0.67 14.76; C70 6.73 6.68 16.47; H71 5.81 7.25 16.43; H72 7.48 7.25 17.01; H73 6.54 5.75 17.01; C74 9.16 5.17 15.16; H75 8.72 4.40 15.80; H76 10.00 4.65 14.62; H77 9.66 5.92 15.77"}}, {"sort": "scission of one of its C–H bonds", "equation": "GaMe₃ → C₃H₈Ga* + H*, by C–H scission", "reacting_bonds": {"where_the_path's_search_began": "at a C bonded to one Ga and three H, over one Mo atom", "bonds_to_break": ["C66–H67"], "pairs_that_the_search_drew_together": ["H67–Mo61", "C66–Mo61"]}, "outcome": "One saddle was found on the path.", "values": [{"quantity": "barrier, from the bound molecule to the highest saddle", "eV": {"r²SCAN+rVV10": 0.49, "optB88-vdW": 0.51, "rev-vdW-DF2": 0.46, "RPBE": 0.53}, "agreement": "The slab's 3 methods with dispersion span 0.05 eV, or 10% of r²SCAN+rVV10's value."}, {"quantity": "energy of the highest saddle, from the reactants apart", "eV": {"r²SCAN+rVV10": -1.5, "optB88-vdW": -1.07, "rev-vdW-DF2": -1.19, "RPBE": 0.26}, "agreement": "The slab's 3 methods with dispersion agree on the sign, and span 0.43 eV, or 29% of r²SCAN+rVV10's value. RPBE, without dispersion, has the opposite sign to r²SCAN+rVV10."}, {"quantity": "reaction energy with all the products on the surface, from the reactants apart", "eV": {"r²SCAN+rVV10": -2.44, "optB88-vdW": -1.96, "rev-vdW-DF2": -2.07, "RPBE": -0.56}, "agreement": "The slab's 3 methods with dispersion agree on the sign, and span 0.48 eV, or 20% of r²SCAN+rVV10's value. RPBE, without dispersion, has the same sign as r²SCAN+rVV10."}], "states": [{"state": "the saddle", "is": "a saddle", "energy_eV": -1.5, "lengths_Å": {"C66–H67": 1.64, "H67–Mo61": 1.88, "C66–Mo61": 2.22}, "imaginary_wavenumber_per_cm": 874, "bonded_neighbours_Å": {"Mo61": "H67 1.88, C66 2.22, Ga65 2.69, 10 Mo at 2.73 to 3.18", "C66": "H69 1.09, H68 1.09, Ga65 2.05, Mo61 2.22", "H67": "Mo61 1.88, Mo57 2.11, Mo62 2.11"}, "bader_charges_e": {"Mo61": 0.35, "C66": -0.6, "H67": -0.26, "sum over the atoms from the gas": -0.85}, "work_function_eV": 4.11, "dipole_e_Å": 0.45, "other_bonds_since_the_reactants": "Mo49–Ga65, Mo57–H67, Mo61–Ga65, Mo62–H67 and Mo64–Ga65 formed"}, {"state": "the path's end", "is": "a minimum", "energy_eV": -2.44, "lengths_Å": {"C66–H67": 2.41, "H67–Mo61": 3.31, "C66–Mo61": 2.13}, "bonded_neighbours_Å": {"Mo61": "C66 2.13, Ga65 2.61, 10 Mo at 2.62 to 3.17", "C66": "H69 1.11, H68 1.11, Ga65 2.12, Mo61 2.13", "H67": "Mo58 1.84, Mo62 2.08, Mo57 2.08"}, "bader_charges_e": {"Mo61": 0.29, "C66": -0.76, "H67": -0.48, "sum over the atoms from the gas": -1.25}, "work_function_eV": 4.13, "dipole_e_Å": 0.44, "other_bonds_since_the_reactants": "Mo49–Ga65, Mo57–H67, Mo58–H67, Mo61–Ga65, Mo62–H67 and Mo64–Ga65 formed"}]}], "rates": {"about": "Rates are by transition-state theory, from each named method's energies on r²SCAN+rVV10's structures, with a value for each temperature. The spread is the range of the methods' logarithms. rev-vdW-DF2 and optB88-vdW are close kin, so their agreement shows little. Gases are ideal, with their translation, rigid rotation, symmetry number and spin. Calculated vibrations are r²SCAN+rVV10's harmonic ones, of the whole molecule and of the surface's light atoms that it engages. A small imaginary one counts as real, and any under 50 cm⁻¹ is raised to that. Estimated vibrations come from a rule of ours, which turns a gas's rigid motions into soft vibrations and is fitted to calculated ones, so their prefactors are only typical ones. On 919 calculated states, most of them outside that fit, it misses the free energy's thermal part by 12% on average (about 13-fold in a rate at 280 °C), and by far more with bulky ligands, so it's shifted to match a like calculated state where there is one. Every site is taken to cover 0.2 nm², to match the calculated one, to ignore its neighbours and to trap each molecule that strikes it while it's empty. Desorption follows from that by detailed balance. “At once” marks a constant over kT/h, about 10¹³ s⁻¹, where this theory fails and no spread is given. A reaction's rate is how fast an unreacted site is converted for good, if that were its only reaction. A product can fall back until its by-product leaves, or until a further step uses it up, which is assumed to take a second. Only the time that a site spends unreacted is counted, so a rate can exceed that step's. A reaction with no barrier, whose product lies below the bound molecule, is taken straight from the gas, with no wait as that molecule, so its rate is an upper limit. An H atom that splits off an arriving molecule on a metal is assumed not to return. The rate includes the wait for a molecule, so it can't exceed the collisions, and methods that all reach that limit may still differ on the barrier. Tunnelling, other conformers and a weakly bound molecule's free gliding are left out, so the spread isn't the whole error. These are single steps on an ideal face, and not rates of growth.", "celsius": [150, 250, 350, 450], "gas_pressure_Pa": 10, "log10_collisions_with_a_site_per_second": [4.4, 4.3, 4.3, 4.3], "the_whole_molecule": {"vibrations": "calculated", "entropy_of_adsorption_J_per_mol_K_at_250_C_and_1_bar": -213, "desorption": {"log10_prefactor_per_second_at_250_C": 19.2, "arrhenius_activation_energy_eV_at_250_C": {"r²SCAN+rVV10": 1.98, "rev-vdW-DF2": 1.64, "optB88-vdW": 1.57}, "log10_rate_constant_per_second": {"r²SCAN+rVV10": [-4.3, 0.2, 3.2, 5.4], "rev-vdW-DF2": [-0.3, 3.5, 6.0, 7.8], "optB88-vdW": [0.5, 4.1, 6.5, 8.2], "spread": [4.8, 3.9, 3.3, 2.8]}}, "log10_share_of_sites_taken_if_it_did_not_react": {"r²SCAN+rVV10": [0.0, 0.0, 0.0, -1.2], "rev-vdW-DF2": [0.0, -0.1, -1.7, -3.5], "optB88-vdW": [0.0, -0.2, -2.2, -4.0], "spread": [0.0, 0.2, 2.2, 2.8]}}, "reactions": [{"equation": "GaMe₃ → GaMe₂* + Me*", "note": "No barrier was found on the path to its product, so its rate is an upper limit.", "vibrations": "calculated", "log10_chance_that_a_colliding_molecule_reacts_before_it_leaves": {"r²SCAN+rVV10": [0.0, 0.0, 0.0, 0.0], "rev-vdW-DF2": [0.0, 0.0, 0.0, -0.6], "optB88-vdW": [0.0, 0.0, 0.0, -1.1], "spread": [0.0, 0.0, 0.0, 1.1]}, "log10_rate_per_site_per_second_if_it_were_the_only_reaction": {"r²SCAN+rVV10": [4.4, 4.3, 4.3, 4.3], "rev-vdW-DF2": [4.4, 4.3, 4.3, 3.7], "optB88-vdW": [4.4, 4.3, 4.3, 3.1], "spread": [0.0, 0.0, 0.0, 1.2]}}, {"equation": "GaMe₃ → C₃H₈Ga* + H*, by C–H scission", "note": "By r²SCAN+rVV10 at 450 °C its H could return within a second, so its rate holds only if that H is carried off.", "vibrations": "calculated and estimated", "over_its_transition_state_from_the_bound_molecule": {"log10_prefactor_per_second_at_250_C": 14.0, "arrhenius_activation_energy_eV_at_250_C": {"r²SCAN+rVV10": 0.47, "rev-vdW-DF2": 0.44, "optB88-vdW": 0.5}, "log10_rate_constant_per_second": {"r²SCAN+rVV10": [8.4, 9.5, 10.2, 10.7], "rev-vdW-DF2": [8.8, 9.8, 10.5, 11.0], "optB88-vdW": [8.1, 9.2, 10.0, 10.6], "spread": [0.7, 0.6, 0.5, 0.4]}}, "log10_reverse_rate_constant_per_second": {"r²SCAN+rVV10": [1.6, 3.8, 5.3, 6.4], "rev-vdW-DF2": [2.3, 4.3, 5.8, 6.8], "optB88-vdW": [2.2, 4.3, 5.7, 6.7], "spread": [0.7, 0.5, 0.5, 0.4]}, "log10_chance_that_a_colliding_molecule_reacts_before_it_leaves": {"r²SCAN+rVV10": [0.0, 0.0, 0.0, 0.0], "rev-vdW-DF2": [0.0, 0.0, 0.0, 0.0], "optB88-vdW": [0.0, 0.0, 0.0, 0.0], "spread": [0.0, 0.0, 0.0, 0.0]}, "log10_rate_per_site_per_second_if_it_were_the_only_reaction": {"r²SCAN+rVV10": [4.4, 4.3, 4.3, 4.3], "rev-vdW-DF2": [4.4, 4.3, 4.3, 4.3], "optB88-vdW": [4.4, 4.3, 4.3, 4.3], "spread": [0.0, 0.0, 0.0, 0.0]}}]}, "notes_on_the_results": {"doubts": ["The search for poses also met a reacted state (GaMe₃ → GaCH₃* + CH₃* + CH₃*) at about -3.8 eV in r²SCAN+rVV10, below the bound molecule and every product on the surface that is given. No path to it is given, so the molecule may be held more firmly than these values and rates suggest."]}, "run_times": ["placing of the adsorbate's starts, by geometry alone: 3 s on 4 vCPUs (AMD EPYC).", "relaxations with a learned potential, and not DFT, 2 runs (77 atoms): 3 to 33 s each on one shared H100.", "anneals by molecular dynamics, and relaxations with a learned potential, and not DFT, 3 runs (77 atoms): 28 to 73 s each on one shared H100.", "search for poses with the learned potential PET-MAD-S 1.6.0 and D3 (77 atoms): 834 s on 16 vCPUs (AMD EPYC).", "r²SCAN+rVV10 relaxation, with the learned potential PET-MAD choosing the steps, 7 runs (64 to 77 atoms): 118 to 739 s each on 16 vCPUs (AMD EPYC).", "r²SCAN+rVV10 single point, with a search for lower electronic states, 8 runs (64 to 77 atoms): 643 to 2,119 s each on 16 vCPUs (AMD EPYC, Intel Xeon).", "r²SCAN+rVV10 relaxation of a molecule in the DFT code, with the learned potential PET-MAD choosing the steps (13 atoms): 37 s on 8 vCPUs (AMD EPYC).", "r²SCAN+rVV10 single point of a molecule in the DFT code, with a search for lower electronic states (13 atoms): 38 s on 8 vCPUs (AMD EPYC).", "search for the step's paths with the learned potential PET-MAD and D3(BJ), 2 runs (77 atoms): 2,064 to 2,108 s each on 16 vCPUs (AMD EPYC, Intel Xeon).", "r²SCAN+rVV10 search for saddles and their ends in the DFT code, with the learned potential PET-MAD choosing the steps, 2 runs (77 atoms): 1,317 to 4,751 s each on 32 vCPUs (Intel Xeon).", "rev-vdW-DF2 single point of a molecule in the DFT code, with a search for lower electronic states (13 atoms): 29 s on 8 vCPUs (Intel Xeon).", "optB88-vdW single point of a molecule in the DFT code, with a search for lower electronic states (13 atoms): 31 s on 8 vCPUs (Intel Xeon).", "RPBE single point of a molecule in the DFT code, with a search for lower electronic states (13 atoms): 21 s on 8 vCPUs (Intel Xeon).", "rev-vdW-DF2 single point, with a search for lower electronic states, 3 runs (64 to 77 atoms): 342 to 711 s each on 16 vCPUs (AMD EPYC, Intel Xeon).", "optB88-vdW single point, with a search for lower electronic states, 3 runs (64 to 77 atoms): 237 to 567 s each on 16 vCPUs (AMD EPYC, Intel Xeon).", "RPBE single point, with a search for lower electronic states, 3 runs (64 to 77 atoms): 231 to 356 s each on 16 vCPUs (AMD EPYC).", "rev-vdW-DF2 single points on 3 structures in the DFT code, with a search for lower electronic states (77 atoms): 901 s on 16 vCPUs (AMD EPYC).", "optB88-vdW single points on 3 structures in the DFT code, with a search for lower electronic states (77 atoms): 2,038 s on 16 vCPUs (Intel Xeon).", "RPBE single points on 3 structures in the DFT code, with a search for lower electronic states (77 atoms): 3,035 s on 16 vCPUs (Intel Xeon).", "r²SCAN+rVV10 force constants by finite differences in the DFT code, 2 runs (77 atoms): 3,609 to 4,340 s each on 16 vCPUs (AMD EPYC).", "r²SCAN+rVV10 force constants by finite differences in the DFT code (13 atoms): 1,079 s on 8 vCPUs (Intel Xeon)."]}